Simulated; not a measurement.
{"formula": "BaSi7P10", "space_group": "P1", "property": "Seebeck coefficient against doping and temperature", "of": {"carriers": "holes"}, "method": {"name": "Boltzmann equation at a constant relaxation time, on r²SCAN's bands with spin–orbit coupling", "program": "The DFT code and BoltzTraP2 26.3.1"}, "notes": ["BoltzTraP2 interpolated the bands from 435 k-points that symmetry leaves distinct, and misses further points near the edges by about 1 meV.", "Each mass is that of one parabolic band with as many holes and the same conductivity or Seebeck coefficient. Those are of the holes alone, and count the undoped crystal's own among them.", "The values without an axis are for grains of all orientations side by side. In so low a symmetry the axes are the conductivity's principal ones, which are found anew at each doping and temperature.", "While one sign of carrier conducts, the coefficient depends on how the relaxation time changes with energy, and not on its length. The second set of values has scattering in proportion to the density of states, which in doped crystals missed measurements by more, nearly always falling short, and sometimes had the wrong sign.", "The highest power factor is sought among the dopings of 10¹⁷ to 10²¹ per cm³ that give the coefficient the carriers' own sign, and leave the Fermi level within 0.5 eV of the gap.", "Doping only moves the Fermi level in the static crystal's bands, which is crude at 10²¹ per cm³. Phonon drag and polarons are left out, and whether the crystal can be so doped or so heated isn't calculated."], "caution": "Some of these results are doubtful; see the notes after them.", "values": {"net_doping_per_cm3": [1e+18, 1e+19, 1e+20, 1e+21], "seebeck_coefficient_microvolt_per_K": {"300 K": [596, 399, 208, 49], "600 K": [671, 473, 276, 87], "900 K": [194, 500, 312, 116]}, "seebeck_coefficient_with_scattering_by_density_of_states_microvolt_per_K": {"300 K": [538, 340, 151, 17], "600 K": [619, 423, 228, 51], "900 K": [-324, 428, 272, 85]}, "seebeck_coefficient_by_axis_microvolt_per_K": {"best conducting": {"300 K": [586, 388, 196, 33], "600 K": [653, 455, 257, 94], "900 K": [204, 483, 294, 126]}, "second": {"300 K": [612, 415, 228, 64], "600 K": [694, 496, 299, 76], "900 K": [371, 520, 327, 99]}, "third": {"300 K": [617, 418, 219, 66], "600 K": [684, 487, 290, 105], "900 K": [-213, 501, 332, 142]}}, "conductivity_over_relaxation_time_1e18_per_ohm_m_s": {"300 K": [0.021, 0.21, 2.0, 14], "600 K": [0.015, 0.15, 1.5, 11], "900 K": [0.019, 0.11, 1.1, 8.5]}, "conductivity_over_relaxation_time_by_axis_1e18_per_ohm_m_s": {"best conducting": {"300 K": [0.038, 0.37, 3.5, 20], "600 K": [0.024, 0.24, 2.3, 15], "900 K": [0.027, 0.17, 1.6, 12]}, "second": {"300 K": [0.02, 0.2, 2.0, 18], "600 K": [0.017, 0.17, 1.7, 14], "900 K": [0.02, 0.14, 1.4, 11]}, "third": {"300 K": [0.0051, 0.051, 0.51, 3.7], "600 K": [0.0042, 0.042, 0.41, 3.2], "900 K": [0.0095, 0.034, 0.33, 2.7]}}, "undoped_seebeck_coefficient_microvolt_per_K": {"600 K": -587, "900 K": -469}, "undoped_seebeck_coefficient_with_scattering_by_density_of_states_microvolt_per_K": {"600 K": -823, "900 K": -561}, "undoped_seebeck_coefficient_by_axis_microvolt_per_K": {"best conducting": {"600 K": -563, "900 K": -450}, "second": {"600 K": -744, "900 K": -510}, "third": {"600 K": -433, "900 K": -456}}, "undoped_conductivity_over_relaxation_time_1e18_per_ohm_m_s": {"600 K": 0.00049, "900 K": 0.024}, "undoped_conductivity_over_relaxation_time_by_axis_1e18_per_ohm_m_s": {"best conducting": {"600 K": 0.00074, "900 K": 0.033}, "second": {"600 K": 0.00042, "900 K": 0.02}, "third": {"600 K": 0.00031, "900 K": 0.018}}, "undoped_carriers_of_each_sign_per_cm3": {"600 K": 6200000000000000.0, "900 K": 3.5e+17}, "fermi_level_below_the_valence_band_top_eV": {"300 K": [-0.12, -0.06, 0.01, 0.13], "600 K": [-0.3, -0.18, -0.05, 0.11], "900 K": [-0.49, -0.32, -0.14, 0.08]}, "conductivity_mass_in_electron_masses": {"300 K": [1.3, 1.4, 1.4, 2.1], "600 K": [1.8, 1.8, 1.9, 2.6], "900 K": [2.5, 2.5, 2.6, 3.3]}, "seebeck_mass_in_electron_masses": {"300 K": [2.2, 2.2, 2.2, 1.7], "600 K": [2.0, 2.0, 2.0, 1.5], "900 K": [1.8, 1.8, 1.7, 1.4]}, "highest_power_factor_over_relaxation_time_1e10_W_per_m_K2_s": {"300 K": 9.4, "600 K": 14, "900 K": 15}, "doping_at_that_power_factor_per_cm3": {"300 K": 2e+20, "600 K": 3e+20, "900 K": 4e+20}, "seebeck_coefficient_at_that_power_factor_microvolt_per_K": {"300 K": 157, "600 K": 187, "900 K": 194}, "gap_of_these_bands_eV": 1.01}, "structure": {"cell": {"a": 6.218, "b": 8.157, "c": 8.203, "alpha": 106.8, "beta": 98.75, "gamma": 105.32}, "sites": [["Ba", "1a", -0.002, 0.0011, 0.0004], ["Si", "1a", 0.0407, 0.825, 0.4482], ["Si", "1a", 0.2354, 0.586, 0.0878], ["Si", "1a", 0.4145, 0.2986, 0.7394], ["Si", "1a", 0.4861, 0.6427, 0.5236], ["Si", "1a", 0.5692, 0.0114, 0.3634], ["Si", "1a", 0.6651, 0.3833, 0.1722], ["Si", "1a", 0.9463, 0.4645, 0.6196], ["P", "1a", 0.1008, 0.3566, 0.8182], ["P", "1a", 0.2087, 0.7265, 0.6459], ["P", "1a", 0.2784, 0.092, 0.4575], ["P", "1a", 0.3527, 0.4327, 0.2535], ["P", "1a", 0.4493, 0.8453, 0.0837], ["P", "1a", 0.5436, 0.1678, 0.9136], ["P", "1a", 0.6659, 0.554, 0.7262], ["P", "1a", 0.7554, 0.9069, 0.5576], ["P", "1a", 0.8352, 0.255, 0.3486], ["P", "1a", 0.9178, 0.6393, 0.1659]], "relaxed_in": "r²SCAN", "starting_structure": "a calculated one from the Open Quantum Materials Database"}, "ground_state": {"method": "r²SCAN", "program": "dft", "energy_above_hull_meV_per_atom": 0, "magnetic_order": "none"}, "notes_on_the_results": {"notes": ["The undoped crystal's own electrons and holes change the coefficient by 10 μV/K or more up to 10¹⁸ per cm³ at 900 K, and the second set's often at heavier doping and lower temperature too. Those values hang on the gap, and on giving electrons and holes the same relaxation time. r²SCAN usually makes a gap too narrow. HSE06 gives these bands a gap of 1.38 eV.", "The bands have a gap of 1.01 eV, against a gap of 1.01 eV without spin–orbit coupling.", "Within 0.3 eV of their top, the valence bands have maxima at the zone-boundary point k = (0.5, −0.5, 0.5) (one valley) and at the zone-boundary point k = (0.5, 0, 0) (one valley, with one spin, 0.05 eV lower). Here k is in the reciprocal axes of the conventional cell. Valleys with a barrier of under 15 meV between them count as one. Where the coupling parts the spins, a valley that is named for a point may lie beside it.", "The undoped values hang on the gap, and the coefficient above all on the assumption that electrons and holes have the same relaxation time. At 600 K they hold only for a perfect crystal, since a real one's defects can outnumber so few carriers. At 600 K the coefficient can be tens of μV/K off, since the sums count no state over 18 kT from the Fermi level. At 300 K the gap is too wide for the sums to give them.", "The remaining notes are on the crystal's structure and ground state.", "At its size, the gap in r²SCAN is typically 20 to 40% too narrow, by our tests, and can be under half the real one."], "on_the_method": {"known_error": "In our only tests with gaps over 1 eV in r²SCAN, on three oxides and TiCoSb, whose gaps reach 2.2 eV, it fell short of all 14 measured coefficients, typically by a third."}}, "run_times": {"this_property": ["r²SCAN+SOC single point with band energies, 3 runs (18 atoms, 36 k-points): from 69 s (bands at 62 k-points) to 2.6 min (bands at 226 k-points) on 16 vCPUs (AMD EPYC), summing to 5.9 min.", "BoltzTraP2, band interpolation and Boltzmann transport (18 atoms, 22 bands, 435 irreducible k-points): 10 s on 4 vCPUs (AMD EPYC).", "BoltzTraP2, band interpolation and search for valleys (18 atoms, 22 bands, 435 irreducible k-points): 6 s on 4 vCPUs (AMD EPYC).", "Together these used 96 vCPU-minutes."]}}